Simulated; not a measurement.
{"formula": "Pt12ZnSn3", "space_group": "P4/mmm", "property": "electric field gradients and quadrupole couplings", "method": {"name": "r²SCAN", "program": "dft", "known_error": "These runs use's own PAW data, which differ from the ground state's."}, "notes": ["The gradients are for atoms at rest. Vzz is the tensor's principal value of largest size. A coupling is the size of eQVzz/h, for the isotope's tabulated quadrupole moment Q (Stone, IAEA, INDC(NDS)-0833, 2021). A site's number counts its element's sites in the structure's order.", "Spin–orbit coupling is left out, which can move the gradients at and beside Pt and Sn. In our tests it moved some heavy elements' by next to nothing, and Bi's in Bi₂Se₃ by over half."], "caution": "Some of these results are doubtful; see the notes after them.", "values": {"sites": {"Pt1": {"Vzz_1e21_V_per_m2": -4.89, "asymmetry": 0.0, "Vzz_axis": "along c"}, "Pt2": {"Vzz_1e21_V_per_m2": -16.1, "asymmetry": 0.0, "Vzz_axis": "along c"}, "Pt3": {"Vzz_1e21_V_per_m2": -16.3, "asymmetry": 0.0, "Vzz_axis": "along c"}, "Pt4": {"Vzz_1e21_V_per_m2": -10.4, "asymmetry": 0.03, "Vzz_axis": "at right angles to c"}, "Pt5": {"Vzz_1e21_V_per_m2": -15.8, "asymmetry": 0.0, "Vzz_axis": "at right angles to c"}, "Zn": {"Vzz_1e21_V_per_m2": -0.08, "asymmetry": 0.0, "isotope": "67Zn", "quadrupole_coupling_size_MHz": 0.246, "highest_NQR_line_MHz": 0.074}, "Sn1": {"Vzz_1e21_V_per_m2": 0.93, "asymmetry": 0.0}, "Sn2": {"Vzz_1e21_V_per_m2": 0.79, "asymmetry": 0.0}}}, "structure": {"cell": {"a": 3.992, "c": 15.975}, "sites": [["Pt", "1a", 0, 0, 0], ["Pt", "1b", 0, 0, 0.5], ["Pt", "2g", 0, 0, 0.2474], ["Pt", "4i", 0, 0.5, 0.1181], ["Pt", "4i", 0, 0.5, 0.3729], ["Zn", "1c", 0.5, 0.5, 0], ["Sn", "1d", 0.5, 0.5, 0.5], ["Sn", "2h", 0.5, 0.5, 0.2418]], "relaxed_in": "r²SCAN", "starting_structure": "a calculated one from the Alexandria database"}, "ground_state": {"method": "r²SCAN", "program": "dft", "energy_above_hull_meV_per_atom": 0, "magnetic_order": "none"}, "notes_on_the_results": {"notes": ["By Löwdin's projections in the DFT code, Pt2's d orbitals hold 9.07 electrons, and dxy + dx²−y² − (dxz + dyz)/2 − dz² is +0.02, with z along the axis of Vzz; Pt3's d orbitals hold 9.06 electrons, and dxy + dx²−y² − (dxz + dyz)/2 − dz² is +0.02, with z along the axis of Vzz; Pt5's d orbitals hold 9.05 electrons, and dxy + dx²−y² − (dxz + dyz)/2 − dz² is +0.03, with z along the axis of Vzz. These counts move charge from anions to cations, so they compare only between sites with like neighbours, and to about 0.03 electron. A positive imbalance makes Vzz more positive, but uneven p orbitals, which aren't counted, often outweigh it.", "The gradient at Pt1, Pt2, Pt3, Pt4 and Pt5 is what is left of large parts that cancel.", "At Zn, Sn1 and Sn2, a coarser mesh of k-points may change the gradient by up to a quarter, or by 0.04 × 10²¹ V/m² where it is small.", "We haven't compared a gradient at Pt1, Pt2, Pt3, Pt4 and Pt5 with measurement, so the known error doesn't cover it.", "The remaining notes are on the crystal's structure and ground state.", "Spin–orbit coupling takes the ground state's density of states at the Fermi level from 0.47 to 0.37 per eV per atom."]}, "run_times": {"this_property": ["r²SCAN single point with electric field gradients (16 atoms, 726 k-points): 80 s on 4 vCPUs (Intel Xeon).", "r²SCAN single point with electric field gradients on a coarser k-mesh as a check (16 atoms, 324 k-points): 23 s on 4 vCPUs (Intel Xeon).", "r²SCAN single point (16 atoms, 864 k-points): 30 s on 16 vCPUs (AMD EPYC).", "Together these used 15 vCPU-minutes."]}}